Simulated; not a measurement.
{"formula": "CeNiBiH2", "space_group": "P6_3/mmc", "property": "orbital make-up of the electronic states", "method": {"name": "r²SCAN, with Löwdin's projections of the states", "program": "our DFT code", "known_error": "In our tests on 61 crystals, our DFT code and VASP agreed within 0.05 eV on a centre and 1 point on a share nine times in ten, but another choice of orbitals often changes a share by 10 to 60% of itself, and typically moves a centre by 0.1 eV, or by 0.3 for an early metal's d and 0.7 for a metal's p."}, "notes": ["Our DFT code projects the states on free atoms' orbitals, made orthogonal by Löwdin's method, and our own script averages over energy, so counts and shares are approximate.", "A shell's centre is the mean energy of the middle 80% of its filled states, over all its element's atoms, and its marks are the means around their 10% and 90% points. Its count includes its share of the bonds, so a formally empty shell has one too.", "Energies are from the Fermi level, and states are counted down to −12 eV, or −17 for Ce 5d, Bi 6s and Bi 6p. A shell may have gaps between its marks, so its centre is a mean and needn't be a level. Weight in a distant band can pull a mark far out, and the centre too.", "Densities of states are of both spins, and are converged to about 5%, except beside narrow peaks and in dips. Those at the Fermi level are averaged over about 0.1 eV, so beside a steep edge they take in its tail.", "The rest of the states lies in shells that aren't named, such as most elements' outer s, or in no orbital, as between the atoms. Most metals' empty p shells aren't projected on, so their neighbours' counts and shares take in part of that weight.", "The d shell of Ce is wide enough to take in part of the neighbours' states, so its weight in the filled states and at the Fermi level can be too high.", "These states are calculated without spin–orbit coupling, which would split Bi 6p and Ce 4f.", "The remaining notes are on the crystal's structure and ground state.", "r²SCAN leaves the 4f electron of trivalent Ce at the Fermi level, which can make an insulator a metal. A partly filled 4f shell has several states in r²SCAN, and a calculation can end in one that is up to 0.1 eV per atom above the lowest.", "r²SCAN can give a metal moments that are too large, or that the real one lacks, and can choose the wrong order."], "caution": "The crystal's structure or ground state is in some doubt; see the notes after the results.", "structure": {"cell": {"a": 4.46, "c": 8.747}, "sites": [["Ce", "2a", 0, 0, 0], ["Ni", "2c", "1/3", "2/3", 0.25], ["Bi", "2d", "1/3", "2/3", 0.75], ["H", "4f", "1/3", "2/3", 0.0697]], "relaxed_in": "r²SCAN", "starting_structure": "a calculated one, made by putting other elements into a structure from the Materials Project or the Crystallography Open Database and relaxing it with the learned potential PET-OMat"}, "values": {"filled_shells": {"Ce 5d": {"electrons_per_atom": 2.1, "centre_eV": -3.44, "lower_mark_eV": null, "upper_mark_eV": -0.7}, "Ce 4f": {"electrons_per_atom": 1.3, "centre_eV": -0.55, "lower_mark_eV": -2.0, "upper_mark_eV": -0.2}, "Ni 3d": {"electrons_per_atom": 8.9, "centre_eV": -2.47, "lower_mark_eV": -4.0, "upper_mark_eV": -1.3}, "Bi 6s": {"electrons_per_atom": 1.6, "centre_eV": -11.73, "lower_mark_eV": -12.1, "upper_mark_eV": -9.0}, "Bi 6p": {"electrons_per_atom": 3.5, "centre_eV": -3.22, "lower_mark_eV": -5.9, "upper_mark_eV": -1.1}, "H 1s": {"electrons_per_atom": 1.2, "centre_eV": -5.63, "lower_mark_eV": -7.1, "upper_mark_eV": -3.6}}, "states_at_the_fermi_level_per_eV_per_atom": 0.17, "mean_states_per_eV_per_atom_in_ranges_from_the_fermi_level": {"−1.5 to 0 eV": 0.5, "−0.3 to 0 eV": 0.34, "0 to 0.3 eV": 0.26, "0 to 1.5 eV": 1.29}, "shares_at_the_fermi_level_percent": {"Ce 4f": 36, "Ni 3d": 22, "Ce 5d": 19, "Bi 6p": 14, "H 1s": 6, "the rest": 3}, "states_at_the_fermi_level_per_eV_per_atom_of_its_element": {"Ce 5d": 0.16, "Ce 4f": 0.31, "Ni 3d": 0.19, "Bi 6s": 0.004, "Bi 6p": 0.12, "H 1s": 0.024}}, "ground_state": {"method": "r²SCAN", "program": "our DFT code", "energy_above_hull_meV_per_atom": 11, "magnetic_order": "antiferromagnetic", "kind_of_order_is_decided_in_this_method": false}, "notes_on_the_results": {"notes": ["Part of Ce 5d lies far down, among the s bands, which pull its lower mark down to −8.6 eV, so that isn't given as a value.", "Within 1.5 eV of the Fermi level the density of states, per eV and atom and averaged over about 0.1 eV, is highest (3.62) at the upper end of that range. Within 1.5 eV of the Fermi level it is lowest (0.15) at +0.05 eV.", "The remaining notes are on the crystal's structure and ground state.", "The magnetic order is undecided, since the states that were compared may fill their orbitals differently.", "Spin–orbit coupling takes the ground state's density of states at the Fermi level from 0.17 to 0.13 per eV per atom."]}, "run_times": {"this_property": ["Our DFT code, r²SCAN single point with density of states (20 atoms, 160 k-points, 1,080-point k-mesh for the density of states, spin-polarised): 3.5 min on 16 vCPUs (Intel Xeon)."]}}